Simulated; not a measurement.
{"formula": "MgZn3Al3", "space_group": "P6_3/m", "property": "relaxed structure and formation energy", "method": {"name": "r²SCAN", "program": "dft", "known_error": "On alloys and other crystals with few anions or none in our tests, it missed measured formation enthalpies by 0.05 eV per atom and volumes by 1.5% on average. Its competing phases and elements may have used any of our builds. Put on one zero, their energies agreed within 0.13 meV per atom in nine of ten, but about one magnetic run in fifty ended in another state."}, "notes": ["A learned potential took the relaxation's first steps, and DFT finished it. No distortion of lower symmetry was looked for, except any that an order of spins or orbitals brings, so the crystal may be unstable against one.", "The hull is built from a list of measured and predicted phases of these elements, in the same method. Most of those were relaxed by a learned potential and then loosely by DFT, which in a few left the potential's cell as it was.", "The states at the Fermi level are averaged over about 0.1 eV.", "The formation energy is relative to hcp Mg, hcp Zn and fcc Al.", "Our list of phases has no other structure of this formula, so none was compared."], "values": {"formation_energy_eV_per_atom": 0.035, "energy_above_hull_meV_per_atom": 108, "cohesive_energy_eV_per_atom": 2.38, "band_gap_eV": 0.0, "states_at_fermi_level_per_eV_per_atom": 0.37, "unenhanced_sommerfeld_coefficient_mJ_per_K2_per_mol_of_atoms": 0.88, "density_g_per_cm3": 4.43, "volume_Å3_per_atom": 16.12, "magnetic_order": "none", "dimensions_of_bonding": 3, "is_polar": false, "nearest_neighbours_Å": {"Zn–Al": 2.65, "Mg–Zn": 2.78}, "neighbours": {"Mg": "9 Zn (6 at 2.78 and 3 at 2.86 Å) and 3 Al at 3.10 Å [anticuboctahedron]", "Zn": "5 Al (4 at 2.65 to 2.84 and 1 at 3.28 Å), 4 Zn (2 at 2.68 and 2 at 2.93 Å) and 3 Mg (2 at 2.78 and 1 at 2.86 Å) [anticuboctahedron]", "Al": "5 Zn (4 at 2.65 to 2.84 and 1 at 3.28 Å), 6 Al (4 at 2.78 and 2 at 2.94 Å) and 1 Mg at 3.10 Å [anticuboctahedron]"}, "lowest_mixture_of_other_formulas": [{"formula": "Al", "share_of_atoms": 0.429}, {"formula": "MgZn2", "space_group": "P6_3/mmc", "share_of_atoms": 0.306, "formation_energy_eV_per_atom": -0.165, "structure_is_from": "the Materials Project"}, {"formula": "Mg2Zn11", "space_group": "Pm-3", "share_of_atoms": 0.265, "formation_energy_eV_per_atom": -0.084, "structure_is_from": "the Materials Project"}], "energy_above_that_mixture_meV_per_atom": 108}, "structure": {"cell": {"a": 7.688, "c": 4.41}, "sites": [["Mg", "2c", "1/3", "2/3", 0.25], ["Zn", "6h", 0.4829, 0.0897, 0.25], ["Al", "6h", 0.2222, 0.2189, 0.25]], "relaxed_in": "r²SCAN", "before_relaxation": {"source": "a calculated one from the Alexandria database", "space_group": "P6_3/m", "cell": {"a": 7.908, "c": 4.366}, "sites": [["Mg", "2c", "1/3", "2/3", 0.25], ["Zn", "6h", 0.4805, 0.0882, 0.25], ["Al", "6h", 0.2254, 0.2181, 0.25]]}}, "notes_on_the_results": {"notes": ["No lower state came from starting with parallel spins."]}, "run_times": {"relaxation_and_ground_state": ["The learned potential PET-MAD, first guess at the structure, which DFT may not use (14 atoms): 11 s on 4 vCPUs (AMD EPYC).", "r²SCAN single point, 4 runs (14 atoms): from 6 s (45 k-points, spin-polarised) to 12 s (200 k-points, spin-polarised, light settings) on 4 vCPUs, summing to 35 s.", "r²SCAN single point (14 atoms, 539 k-points): 10 s on 16 vCPUs (AMD EPYC).", "r²SCAN relaxation, 2 runs (14 atoms): 9 s (225 k-points, 5 steps) and 17 s (539 k-points, 13 steps) on 16 vCPUs (AMD EPYC).", "r²SCAN single point with band energies (14 atoms, 225 k-points, bands at 138 k-points): 6 s on 16 vCPUs (AMD EPYC).", "Together these used 14 vCPU-minutes."]}}